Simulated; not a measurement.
{"material": "amorphous Hf₀.₇Si₀.₃O₂ on InGaSb₂", "family": "amorphous insulators on silicon, germanium and other cubic channels", "design": {"channel": "InGaSb2", "host": "Hf", "guest": "Si", "share": 0.3, "nitrogen": 0}, "what": "one cell of amorphous Hf₀.₇Si₀.₃O₂", "formula": "Hf24O68Si10", "method": "Quenched from the melt with the learned potential PET-MAD, which also gave the vibrations, and relaxed with its cell in r²SCAN (our DFT code). The gap with vibrations is from one snapshot, so its difference from the gap at rest is noisy. A gap is at Γ. It passes over one filled level for every 20 anions, and up to as many empty ones that are spread over fewer than ten atoms. The optical permittivity is from r²SCAN in VASP.", "check_against_measurements": {"summary": "This method failed its check, against internal photoemission from one group on 12 channels and photoemission from seven groups on silicon. Between channels, a change in the insulator's conduction edge over the channel's valence edge was 0.68 eV off (root mean square), where 0.5 was allowed and predicting no change gives 0.70. A change of insulator was 0.69 eV off for electrons, against 0.64, and 0.87 for holes, against 0.92. Without silica, both were about twice as far off as predicting no change. Against internal photoemission, the conduction edges of insulators other than silica lay 0.5 eV too low on silicon, on average, and 0.5 eV too high on germanium. Barriers for holes were 0.7 eV too high on average, and Al₂O₃'s and HfO₂'s on silicon 0.9 to 2.3 eV too high. Nine of the alloy channels weren't compared, SiGe among them. The channel's gap, which the barrier for electrons subtracts, is unchecked, as are the density, the permittivity and the bonds.", "properties": {}}, "caveats": ["By our own rule, a cell is partly crystallised if its cations' strongest Bragg peak is over half a perfect crystal's. Glassy ones have 0.15 to 0.4 of it, and some lie between.", "The hybrid's gaps of these glasses can miss those of real films by about 2 eV either way. Silica's is 9.9 eV against a measured 8.9 (Afanas'ev and Stesmans, 2000)."], "quench_ps": 14.1, "partly_crystallised": false, "density_g_cm3": 6.604, "optical_permittivity_zz": 3.335, "gap_ev": {"r2scan": 4.815, "hse06": 5.92, "dielectric_dependent_pbe0": 7.165, "dielectric_dependent_pbe0_with_vibrations": 7.332}, "cations": {"Hf": {"anions_around": 6.292, "median_bond_angstrom": 2.111}, "Si": {"anions_around": 4.1, "median_bond_angstrom": 1.637}}, "largest_force_left_ev_angstrom": 0.042, "structure_from_learned_potential": {"lattice_angstrom": [[11.352, 0.0, 0.0], [0.0, 11.352, 0.0], [0.0, 0.0, 11.352]], "sites_fractional": [["O", 0.9806, 0.854, 0.0654], ["O", 0.5821, 0.674, 0.306], ["O", 0.6904, 0.0861, 0.0151], ["O", 0.7162, 0.6487, 0.7675], ["Hf", 0.9339, 0.2905, 0.5798], ["Si", 0.7814, 0.4754, 0.4977], ["O", 0.2414, 0.0527, 0.2573], ["Hf", 0.3232, 0.414, 0.1834], ["O", 0.6304, 0.0374, 0.2546], ["O", 0.3781, 0.6668, 0.5049], ["Hf", 0.8986, 0.8788, 0.2229], ["O", 0.521, 0.08, 0.827], ["Si", 0.2279, 0.1697, 0.182], ["O", 0.3258, 0.4524, 0.6361], ["O", 0.1352, 0.1574, 0.0756], ["Hf", 0.2273, 0.6326, 0.3989], ["Hf", 0.7823, 0.356, 0.1854], ["Hf", 0.2494, 0.8941, 0.8578], ["O", 0.8401, 0.2636, 0.0503], ["Hf", 0.5622, 0.9782, 0.956], ["O", 0.6969, 0.9147, 0.4115], ["Si", 0.072, 0.357, 0.3263], ["O", 0.4735, 0.8974, 0.4319], ["Hf", 0.0162, 0.5759, 0.1928], ["O", 0.9218, 0.7059, 0.2521], ["O", 0.9035, 0.0891, 0.8993], ["O", 0.451, 0.0039, 0.6232], ["O", 0.0535, 0.9149, 0.3137], ["O", 0.4009, 0.8645, 0.9495], ["O", 0.1853, 0.5366, 0.7932], ["O", 0.1187, 0.4902, 0.3542], ["O", 0.0301, 0.2756, 0.4342], ["O", 0.8988, 0.0493, 0.1174], ["Hf", 0.5674, 0.8596, 0.2832], ["O", 0.7423, 0.9932, 0.6799], ["O", 0.5283, 0.4178, 0.8394], ["O", 0.3814, 0.4547, 0.0214], ["O", 0.7332, 0.8251, 0.1989], ["O", 0.5131, 0.5813, 0.6578], ["O", 0.2947, 0.049, 0.7867], ["Si", 0.4827, 0.5137, 0.9334], ["Hf", 0.6957, 0.6618, 0.1186], ["Hf", 0.2254, 0.5791, 0.9686], ["Hf", 0.3247, 0.894, 0.5346], ["O", 0.9753, 0.8967, 0.5933], ["O", 0.0398, 0.6091, 0.0207], ["O", 0.1864, 0.2896, 0.2649], ["Si", 0.7436, 0.7584, 0.8569], ["O", 0.3697, 0.5224, 0.3234], ["Hf", 0.9046, 0.9863, 0.7297], ["Si", 0.4127, 0.7925, 0.0755], ["O", 0.0673, 0.9344, 0.8487], ["O", 0.9533, 0.1203, 0.6071], ["O", 0.1809, 0.4779, 0.1184], ["O", 0.3905, 0.602, 0.8592], ["O", 0.4941, 0.2317, 0.3359], ["O", 0.7981, 0.704, 0.9785], ["O", 0.9662, 0.3915, 0.237], ["Hf", 0.5077, 0.5767, 0.4317], ["Hf", 0.5345, 0.1745, 0.1748], ["O", 0.5805, 0.5764, 0.0139], ["O", 0.8588, 0.8363, 0.8198], ["O", 0.1964, 0.0087, 0.5206], ["Hf", 0.995, 0.7466, 0.9135], ["O", 0.5322, 0.4102, 0.5025], ["O", 0.0164, 0.3652, 0.7031], ["O", 0.6153, 0.326, 0.1403], ["O", 0.163, 0.6218, 0.569], ["Hf", 0.4733, 0.3877, 0.6747], ["Si", 0.8255, 0.1272, 0.0178], ["O", 0.6693, 0.116, 0.4841], ["O", 0.1732, 0.7358, 0.8928], ["O", 0.3865, 0.8508, 0.2071], ["O", 0.3, 0.8091, 0.6957], ["O", 0.7584, 0.3459, 0.5679], ["O", 0.8039, 0.5268, 0.1479], ["Si", 0.4178, 0.0941, 0.732], ["O", 0.3298, 0.6794, 0.0723], ["O", 0.7524, 0.2117, 0.3091], ["Hf", 0.2075, 0.8758, 0.2289], ["O", 0.2446, 0.8112, 0.3997], ["Si", 0.7328, 0.0599, 0.3598], ["O", 0.3525, 0.2387, 0.1453], ["O", 0.6973, 0.5859, 0.5375], ["O", 0.5551, 0.7962, 0.0943], ["O", 0.4267, 0.2231, 0.6754], ["O", 0.4673, 0.0449, 0.0835], ["Hf", 0.6299, 0.28, 0.4257], ["Hf", 0.6167, 0.9503, 0.5661], ["Si", 0.6357, 0.654, 0.6528], ["Hf", 0.0477, 0.5362, 0.6775], ["O", 0.9187, 0.4921, 0.5279], ["Hf", 0.3187, 0.6202, 0.6887], ["O", 0.873, 0.0244, 0.357], ["O", 0.6061, 0.7824, 0.609], ["O", 0.1972, 0.9244, 0.0481], ["O", 0.6334, 0.8411, 0.8699], ["O", 0.9628, 0.6377, 0.7783], ["Hf", 0.0285, 0.0032, 0.4749], ["O", 0.1546, 0.6898, 0.2426], ["Hf", 0.0463, 0.018, 0.0112], ["O", 0.7292, 0.4371, 0.3686]]}, "structure_after_r2scan": {"lattice_angstrom": [[11.369, -0.054, -0.121], [-0.054, 11.36, 0.053], [-0.121, 0.053, 11.006]], "sites_fractional": [["O", 0.0332, 0.8584, 0.0796], ["O", 0.6137, 0.6719, 0.3114], ["O", 0.709, 0.102, 0.9471], ["O", 0.7211, 0.6545, 0.7924], ["Hf", 0.9247, 0.2811, 0.5864], ["Si", 0.7801, 0.4736, 0.5139], ["O", 0.2051, 0.0474, 0.2304], ["Hf", 0.3222, 0.4041, 0.2339], ["O", 0.6033, 0.0551, 0.2535], ["O", 0.3538, 0.668, 0.5355], ["Hf", 0.8908, 0.887, 0.2052], ["O", 0.5334, 0.0448, 0.7388], ["Si", 0.2135, 0.1707, 0.1587], ["O", 0.3198, 0.4621, 0.6659], ["O", 0.1276, 0.1742, 0.042], ["Hf", 0.2118, 0.6061, 0.4252], ["Hf", 0.7869, 0.3427, 0.1873], ["Hf", 0.2619, 0.9097, 0.8387], ["O", 0.86, 0.2572, 0.0534], ["Hf", 0.5748, 0.9985, 0.9081], ["O", 0.6773, 0.9288, 0.4135], ["Si", 0.0822, 0.342, 0.3416], ["O", 0.4749, 0.8121, 0.4218], ["Hf", 0.9804, 0.5726, 0.1907], ["O", 0.8762, 0.71, 0.229], ["O", 0.9283, 0.1061, 0.8723], ["O", 0.4315, 0.0081, 0.5484], ["O", 0.042, 0.8982, 0.3085], ["O", 0.4173, 0.8717, 0.9354], ["O", 0.1829, 0.5163, 0.8373], ["O", 0.1866, 0.4284, 0.3947], ["O", 0.0268, 0.2564, 0.4421], ["O", 0.896, 0.0324, 0.0815], ["Hf", 0.5624, 0.8632, 0.2732], ["O", 0.7475, 0.9875, 0.6888], ["O", 0.5068, 0.4098, 0.8634], ["O", 0.3932, 0.4708, 0.0728], ["O", 0.7171, 0.8544, 0.1804], ["O", 0.5159, 0.5892, 0.6827], ["O", 0.3054, 0.0614, 0.7495], ["Si", 0.4882, 0.5102, 0.9648], ["Hf", 0.7024, 0.6652, 0.1429], ["Hf", 0.2366, 0.5784, 0.0036], ["Hf", 0.3232, 0.8606, 0.5101], ["O", 0.9673, 0.8866, 0.5782], ["O", 0.06, 0.626, 0.0368], ["O", 0.1733, 0.2688, 0.258], ["Si", 0.7598, 0.7614, 0.8812], ["O", 0.3758, 0.5483, 0.3357], ["Hf", 0.9149, 0.9785, 0.7196], ["Si", 0.4066, 0.8153, 0.0726], ["O", 0.0763, 0.9323, 0.8277], ["O", 0.9499, 0.1097, 0.5979], ["O", 0.1879, 0.4841, 0.1522], ["O", 0.3943, 0.6074, 0.8978], ["O", 0.4805, 0.2949, 0.3137], ["O", 0.8223, 0.71, 0.0022], ["O", 0.9747, 0.3971, 0.2605], ["Hf", 0.5039, 0.618, 0.442], ["Hf", 0.5188, 0.1883, 0.1576], ["O", 0.605, 0.5648, 0.0242], ["O", 0.8728, 0.8355, 0.8298], ["O", 0.1903, 0.975, 0.5019], ["Hf", 0.0178, 0.7447, 0.9071], ["O", 0.5298, 0.439, 0.5097], ["O", 0.015, 0.3387, 0.7183], ["O", 0.6304, 0.3099, 0.1157], ["O", 0.1511, 0.6127, 0.6012], ["Hf", 0.4702, 0.4015, 0.6847], ["Si", 0.8399, 0.1335, 0.9868], ["O", 0.6524, 0.1247, 0.4883], ["O", 0.1933, 0.734, 0.8625], ["O", 0.3926, 0.9049, 0.1897], ["O", 0.3198, 0.8172, 0.6908], ["O", 0.7483, 0.3446, 0.5848], ["O", 0.8063, 0.513, 0.1525], ["Si", 0.415, 0.0959, 0.6666], ["O", 0.287, 0.7345, 0.0939], ["O", 0.7418, 0.2184, 0.3205], ["Hf", 0.1953, 0.8742, 0.2041], ["O", 0.244, 0.7816, 0.3592], ["Si", 0.7163, 0.0701, 0.3598], ["O", 0.3411, 0.2343, 0.1382], ["O", 0.7086, 0.5885, 0.5607], ["O", 0.5297, 0.7593, 0.1143], ["O", 0.4457, 0.2311, 0.6321], ["O", 0.4835, 0.0855, 0.0212], ["Hf", 0.6124, 0.2975, 0.4369], ["Hf", 0.6154, 0.9557, 0.5806], ["Si", 0.6415, 0.6565, 0.6725], ["Hf", 0.0532, 0.5104, 0.7104], ["O", 0.9208, 0.4761, 0.5421], ["Hf", 0.3073, 0.6316, 0.7241], ["O", 0.8549, 0.0243, 0.3386], ["O", 0.6114, 0.7847, 0.6215], ["O", 0.2202, 0.9536, 0.0124], ["O", 0.6529, 0.8448, 0.9069], ["O", 0.963, 0.6207, 0.7969], ["Hf", 0.0246, 0.9967, 0.4609], ["O", 0.0707, 0.6291, 0.3274], ["Hf", 0.0575, 0.023, 0.989], ["O", 0.7302, 0.4357, 0.3787]]}, "run_times": ["r²SCAN and HSE06 on the channel's crystal in our DFT code (8 atoms): 296 s on 16 vCPUs (Intel Xeon).", "melt, quench and vibrations of the glass with PET-MAD, 6 runs (102 atoms): 1,969 to 2,621 s each on 4 vCPUs (AMD EPYC).", "r²SCAN relaxation of the glass in our DFT code, 6 runs (102 atoms): 174 to 953 s each on 16 vCPUs (AMD EPYC, Intel Xeon).", "levels of the glass in our DFT code, once with HSE06 and twice with dielectric-dependent PBE0, 6 runs (102 atoms): 341 to 704 s each on 16 vCPUs (AMD EPYC, Intel Xeon).", "melt and quench of the insulator on the channel with PET-MAD, 10 runs (271 atoms): 884 to 1,641 s each on 16 vCPUs (AMD EPYC, Intel Xeon).", "r²SCAN relaxation of the stack in our DFT code, 10 runs (271 atoms): 520 to 1,598 s each on 16 vCPUs (AMD EPYC, Intel Xeon)."]}